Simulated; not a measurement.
{"title": "Selective deposition: RuO₄ [ruthenium tetroxide] on a layer of the inhibitor BuCCH [1-hexyne] on bare Cu(111)", "layer": {"each_molecule_binds_by": "BuCCH → C₆H₉* + ½ H₂", "molecules_in_the_full_cell": 9, "molecules_per_nm2": 6.1, "note": "The layer is taken as given here, whether or not it would form and last at a process's temperature."}, "notation": "A star marks what is bound to the surface, and an inhibitor's group is written as its formula in square brackets.", "series": [{"series": "Selective deposition: RuO₄ [ruthenium tetroxide] on a layer of BuCCH [1-hexyne] on each surface", "what_changes": "the surface"}, {"series": "Selective deposition: each precursor on a layer of BuCCH [1-hexyne] on bare Cu(111)", "what_changes": "the precursor"}, {"series": "Selective deposition: RuO₄ [ruthenium tetroxide] on a layer of each inhibitor on bare Cu(111)", "what_changes": "the inhibitor"}], "method": {"slab": "The slab was cut from the bulk crystal, with 4 atomic layers. The lowest 2 are held at the bulk's places. Its pattern was then repeated in a wider cell. Learned potentials proposed the layer's packing. For this record DFT relaxed all but the 54 held atoms of the slab's 243 (Cu₁₀₈C₅₄H₈₁), in a periodic cell of 13.08 by 13.08 Å at 120° (1.48 nm²) that is 30 Å high. Those atoms and that height are the full layer's.", "dft": "Plane-wave PAW DFT, with a cutoff of 540 eV (around which the plane waves fade out), a 2×2 mesh of k-points shifted from Γ by 0.5 and 0.5 of a step, Gaussian smearing of 0.2 eV and a dipole correction. Each gas is one molecule in a box, at the same cutoff. Structures were converged on r²SCAN+rVV10's own forces, to 0.05 eV/Å, or at worst 0.1, unless a doubt says otherwise, by our optimiser, in which a learned potential only chooses the next point. Each energy is then a single point with a search for lower electronic states, magnetic ones included. The values in optB88-vdW and rev-vdW-DF2 are such single points on r²SCAN+rVV10's structures, and not those methods' own minima or saddles.", "search": "The structures were proposed by the potential PET-MAD (PET-MAD-S 1.6, learned from r²SCAN without spin), with D3(BJ) added. For binding, the whole precursor was dropped on the layer from up to 22 starts, and the lowest were briefly annealed with the layer. A reaction's own start counts as bound too, unless the potential's way in to it has a hump that would hinder it. A lower start behind such a hump is noted, or listed as a reaction if it binds by over 1.8 eV. Each search's energies count from the lowest, in DFT, of a few forms of the layer alone, among them any lower one that it had itself made. These reactions were searched, unless a note says otherwise: the sort that is fastest on the clean face and up to two others, at the roomiest places that the layer leaves, and the likeliest of a few sorts of attack on the inhibitor. For each, the precursor was lowered into the layer from up to 22 starts, held with its bonds half made, and annealed. The lowest structures were climbed to saddles, or scanned along those bonds. Where the top was low, the precursor was also drawn back out by stages, to look for a higher point on its way in. DFT then converged the best path's top and its products, but didn't follow the path between them. A saddle has a negative curvature in DFT along the reacting bonds, and may have soft unstable motions besides. Where none was reached, the top is a structure that springs held, without the springs' energy, which can lie above or below the true saddle. Where the way in has a top too, the values are for the one whose free energy at 500 K is estimated to be higher, and each rate takes whichever is higher by its own method and temperature. A second learned potential also annealed some of the best structures, and its structure is used where DFT found that clearly lower. A lower pose or path, or another reaction altogether, may exist.", "states": "All of these are r²SCAN+rVV10's, unless a key names another method. An atom's number is its place in the cell, and a bonded neighbour is any atom within about 1.3 times the sum of the covalent radii, which at a saddle can be a mere contact. Energies count from the surface before the step, with any arriving gas far away. Atoms' moments are Hirshfeld's. The dipole is the whole cell's, and is positive where its positive end is on top. The room above a site is the mean distance to the inhibitors' nearest heavy atom from points 1.5, 3 and 4.5 Å above it, each counted up to 6 Å. Positions are those of the precursor and the atoms that hold it, with the vacuum along +z.", "rates": "Rates are by transition-state theory, from each named method's energies on r²SCAN+rVV10's structures, with a value for each temperature. The spread is the range of the methods' logarithms. rev-vdW-DF2 and optB88-vdW are close kin, so their agreement shows little. Gases are ideal, with their translation, rigid rotation, symmetry number and spin. Vibrations from the clean face are r²SCAN+rVV10's harmonic ones for the same sort of state without the inhibitor, so they leave out any entropy that crowding takes. Estimated vibrations come from a rule of ours, which turns a gas's rigid motions into soft vibrations and is fitted to calculated ones, so their prefactors are only typical ones. On 919 calculated states, most of them outside that fit, it misses the free energy's thermal part by 12% on average (about 13-fold in a rate at 280 °C), and by far more with bulky ligands, so it's shifted to match a like calculated state where there is one. Every site is taken to cover 0.2 nm², to match the calculated one, to ignore its neighbours and to trap each molecule that strikes it while it's empty. Desorption follows from that by detailed balance. “At once” marks a constant over kT/h, about 10¹³ s⁻¹, where this theory fails and no spread is given. A reaction's rate is how fast an unreacted site is converted for good, if that were its only reaction. A product can fall back until its by-product leaves, or until a further step uses it up, which is assumed to take a second. Only the time that a site spends unreacted is counted, unless a reaction's note says otherwise, so a rate can exceed that step's. The rate includes the wait for a molecule, so it can't exceed the collisions, and methods that all reach that limit may still differ on the barrier. Tunnelling, other conformers and a weakly bound molecule's free gliding are left out, so the spread isn't the whole error. These are single steps on an ideal face, and not rates of growth. An unbonded top on the way in has a loose molecule's estimate, plus 0.14 eV at 500 K, which is the mean excess of six such tops' own vibrations on oxides."}, "known_errors": ["This method's transition states missed our check against measurements: r²SCAN+rVV10 put 18 of 19, mostly of small molecules on silicon and metals, lower against the gas than experiments do, and was off by 0.38 eV on average (76% of their mean size, or 3.7 decades in a rate at 250 °C), and rev-vdW-DF2 by 0.30 eV (59%). A second check judged r²SCAN+rVV10's mean errors by pass marks that we fixed beforehand. Its measurements are mostly of small molecules, and its desorptions mostly of weakly bound ones, near 200 K. The 55 free-energy barriers to desorption from metals were 22% off, mostly too high, which passes, but is no better than guessing one value for all (rev-vdW-DF2 was 30% off, mostly too low, and misses). Without Au and Ag r²SCAN+rVV10's error is 32%, which would miss. The 31 on bare oxides and graphite were 18% off, which passes (rev-vdW-DF2 was 29% off, and misses). The 20 prefactors of desorption were 1.5 decades off, mostly too high, which only just passes, but is no better than guessing one value for all. The 16 free-energy barriers to a first reaction on metals were 26% off, mostly too low, which misses (rev-vdW-DF2 was 26% off, mostly too low, and misses). The 14 free-energy barriers to a layer's decomposition on metals were 51% off, mostly too high, which misses, and is no better than guessing one value for all (rev-vdW-DF2 was 50% off, and misses). The worst was four times too high, in a perfect layer that left its fragments no free site, and 3 more layers gave no value. The 10 chances that a precursor reacts at a collision were 4.2 decades off, too high in 8, which misses, and is no better than guessing one value for all (rev-vdW-DF2 was 4.0 decades off, too high in 8, and misses). About half of those references are our estimates from the dose that saturates a face, whereas the calculation is for its best site. The 12 chances that H₂ or CH₄ reacts at a collision with a metal were 1.6 decades off, too high in 12, which passes (rev-vdW-DF2 was 1.0 decades off, too high in 10, and passes). The 43 full layers' densities were 27% off, which misses. On metals the outcome was right for 42 of 43 molecules that react on heating, and 18 of 27 that leave whole, which misses. Another 5 of its slowest cases hadn't ended. No rate was checked for a precursor of Mo, Ru or Hf, on a native oxide, or for any precursor on a layer.", "The layer is one packing in a small periodic cell, on an ideal slab, and a missing molecule repeats in every cell. A real layer has a range of gaps, and boundaries and dirt, and can spread aside to make room. A co-reactant can also change it, as by hydrolysing a silane's remaining ligands. So these numbers don't say whether a real film grows. No barrier in a layer has been checked against a measurement.", "Forty cases on layers were searched again, from another seed and with twice the effort. In r²SCAN+rVV10, 76 bound states moved by 0.06 eV on average (5% of the binding), and three were lower by 0.2 to 0.9 eV. 126 reactions' tops moved by 0.15 eV (13% of their mean distance from the gas's level): 12 were lower by 0.2 to 1.3 eV, and 14 higher by 0.2 to 1.0. So the fastest rate at 250 °C moved over a hundredfold on 17 of 75 faces. Both searches share their potentials and their rules for sites, and can miss the same path.", "Outside the rates, energies are electronic ones, extrapolated to no smearing, with no zero-point, thermal or entropy terms and no spin–orbit coupling. They hold for this slab and coverage, and the slab's size wasn't varied for this case.", "These are calculated steps on ideal slabs, and no forecast of whether or where a film grows, even where the methods agree. A rule that we built on such steps called 22 of 50 published cases of selective deposition rightly (44%), where always saying “no selectivity” gets 25."], "on_the_full_layer": {"the_layer_alone": {"room_above_the_roomiest_site_Å": 1.5, "work_function_eV": 2.5, "dipole_e_Å": 2.0}, "binding": {"doubts": ["Some of these results are doubtful; see the notes after them."], "value": {"quantity": "adsorption energy of the whole precursor, which is negative where it binds", "eV": {"r²SCAN+rVV10": -1.09, "optB88-vdW": -1.06, "rev-vdW-DF2": -0.94}, "agreement": "The slab's 3 methods with dispersion agree on the sign, and span 0.15 eV, or 14% of r²SCAN+rVV10's value."}, "held_by": "the charge that it has traded with the surface, with no bond or hydrogen bond, going by distances", "shortest_distances_Å": {"its O to an inhibitor's H": 2.38}, "height_of_its_Ru_above_the_undisturbed_layer's_highest_heavy_atom_Å": 2.9, "bader_charge_of_the_bound_molecule_e": -0.51, "notes_on_the_results": {"doubts": ["The whole precursor binds more strongly once it has entered between the inhibitors, which is listed as a reaction.", "The bound precursor is partly or wholly an ion, with no bond to the face or the layer. Such ions repel, so this binding holds only for about one to a cell, and doesn't show that they would fill the sites. No hybrid checked that transfer of charge, which semilocal functionals tend to overstate."]}}, "reactions": [{"sort": "scission of its Ru–O bond", "equation": "RuO₄ → RuO₃* + O*"}, {"sort": "an attack at a C–H bond of the inhibitor's, whose carbon is bonded to C", "equation": "[C₆H₈]H* + RuO₄ → [C₆H₈]ORuO₂(OH)*"}, {"sort": "the whole precursor's entry between the inhibitors, to bind there", "equation": "RuO₄ → RuO₄*, between the inhibitors"}], "note_on_the_rates": "They have each molecule wait as the bound ion, whose coverage isn't known. For the gas meeting an empty site, which is an upper limit, the fastest has a log10 rate of -0.3 per site per second at 150 °C in r²SCAN+rVV10.", "rates": {"celsius": [150, 250, 350], "gas_pressure_Pa": 10, "log10_collisions_with_a_site_per_second": [4.3, 4.3, 4.2], "the_whole_molecule": {"vibrations": "estimated", "entropy_of_adsorption_J_per_mol_K_at_250_C_and_1_bar": -141, "desorption": {"log10_prefactor_per_second_at_250_C": 15.4, "arrhenius_activation_energy_eV_at_250_C": {"r²SCAN+rVV10": 0.98, "rev-vdW-DF2": 0.83, "optB88-vdW": 0.94}, "log10_rate_constant_per_second": {"r²SCAN+rVV10": [3.7, 6.0, 7.5], "rev-vdW-DF2": [5.5, 7.4, 8.7], "optB88-vdW": [4.1, 6.3, 7.8], "spread": [1.8, 1.4, 1.2]}}, "log10_share_of_sites_taken_if_it_did_not_react": {"r²SCAN+rVV10": [-0.1, -1.7, -3.2], "rev-vdW-DF2": [-1.3, -3.2, -4.5], "optB88-vdW": [-0.2, -2.1, -3.5], "spread": [1.2, 1.5, 1.3]}}, "reactions": [{"equation": "RuO₄ → RuO₃* + O*"}, {"equation": "[C₆H₈]H* + RuO₄ → [C₆H₈]ORuO₂(OH)*, where the inhibitor's group is in square brackets", "vibrations": "estimated", "over_its_transition_state_from_the_bound_molecule": {"log10_prefactor_per_second_at_250_C": 11.6, "log10_rate_constant_per_second": {"r²SCAN+rVV10": [-2.9, -0.1, 1.8], "rev-vdW-DF2": [-2.5, 0.2, 2.0], "optB88-vdW": [-2.9, -0.1, 1.8], "spread": [0.4, 0.3, 0.2]}}, "log10_rate_per_site_per_second_if_it_were_the_only_reaction": {"r²SCAN+rVV10": [-3.0, -1.8, -1.7], "rev-vdW-DF2": [-3.8, -3.2, -4.2], "optB88-vdW": [-3.1, -2.3, -3.2], "spread": [0.8, 1.4, 2.5]}}, {"equation": "RuO₄ → RuO₄*, between the inhibitors"}]}}, "on_the_layer_with_one_molecule_missing": {"the_layer_alone": {"room_above_the_roomiest_site_Å": 3.1, "work_function_eV": 2.61, "dipole_e_Å": 1.92}, "binding": {"doubts": ["Some of these results are doubtful; see the notes after them."], "value": {"quantity": "adsorption energy of the whole precursor, which is negative where it binds", "eV": {"r²SCAN+rVV10": -3.69, "optB88-vdW": -2.88, "rev-vdW-DF2": -2.69}, "agreement": "The slab's 3 methods with dispersion agree on the sign, and span 1.00 eV, or 27% of r²SCAN+rVV10's value."}, "held_by": "bonding of its O to the face's Cu and bonding of its Ru to the face's Cu", "shortest_distances_Å": {"its O to the face's Cu": 1.95}, "height_of_its_Ru_above_the_undisturbed_layer's_highest_heavy_atom_Å": -5.0, "bader_charge_of_the_bound_molecule_e": -2.12, "notes_on_the_results": {"doubts": ["The search moved inhibitors by up to 1.7 Å across the face, and the energies include that. No barrier to those moves was calculated, so the layer may block more than this shows."]}}, "reactions": [{"sort": "scission of its Ru–O bond", "equation": "RuO₄ → RuO₃* + O*"}], "not_searched": ["No further reaction was searched, since in the learned potential the precursor reacts freely with the face itself."], "note_on_the_rates": "The bound precursor hardly leaves at these temperatures, so its metal is taken up however slowly it then reacts.", "rates": {"celsius": [150, 250, 350], "gas_pressure_Pa": 10, "log10_collisions_with_a_site_per_second": [4.3, 4.3, 4.2], "the_whole_molecule": {"vibrations": "estimated", "entropy_of_adsorption_J_per_mol_K_at_250_C_and_1_bar": -172, "desorption": {"log10_prefactor_per_second_at_250_C": 17.0, "arrhenius_activation_energy_eV_at_250_C": {"r²SCAN+rVV10": 3.68, "rev-vdW-DF2": 2.67, "optB88-vdW": 2.86}, "log10_rate_constant_per_second": {"r²SCAN+rVV10": [-26.8, -18.4, -12.7], "rev-vdW-DF2": [-14.8, -8.7, -4.6], "optB88-vdW": [-17.1, -10.6, -6.2], "spread": [12.0, 9.7, 8.1]}}, "log10_share_of_sites_taken_if_it_did_not_react": {"r²SCAN+rVV10": [0.0, 0.0, 0.0], "rev-vdW-DF2": [0.0, 0.0, 0.0], "optB88-vdW": [0.0, 0.0, 0.0], "spread": [0.0, 0.0, 0.0]}}, "reactions": [{"equation": "RuO₄ → RuO₃* + O*"}]}}, "run_times": ["annealing of the layer with the learned potential PET-MAD and D3(BJ), 2 runs (228 to 243 atoms): 704 to 2,536 s each on 16 vCPUs (AMD EPYC).", "search for the precursor's poses on the layer with the learned potential PET-MAD and D3(BJ), 2 runs (233 to 248 atoms): 1,047 to 1,460 s each on 16 vCPUs (AMD EPYC, Intel Xeon).", "search for the precursor's reaction in the layer with the learned potential PET-MAD and D3(BJ), 3 runs (233 to 248 atoms): 3,082 to 5,750 s each on 16 vCPUs (AMD EPYC, Intel Xeon).", "r²SCAN+rVV10 relaxation of a molecule in the DFT code, with the learned potential PET-MAD choosing the steps (5 atoms): 27 s on 8 vCPUs (AMD EPYC).", "r²SCAN+rVV10 single point of a molecule in the DFT code, with a search for lower electronic states (5 atoms): 35 s on 8 vCPUs (AMD EPYC).", "r²SCAN+rVV10 relaxation, with the learned potential PET-MAD choosing the steps, 12 runs (228 to 248 atoms): 96 to 1,557 s each on 16 vCPUs (AMD EPYC, Intel Xeon).", "anneals by molecular dynamics, and relaxations with a learned potential, and not DFT, 6 runs (233 to 248 atoms): 67 to 161 s each on one shared H100.", "r²SCAN+rVV10 single point, with a search for lower electronic states, 10 runs (228 to 248 atoms): 1,253 to 9,545 s each on 16 vCPUs (AMD EPYC, Intel Xeon).", "r²SCAN+rVV10 held relaxation, with the learned potential PET-MAD choosing the steps, 3 runs (233 to 248 atoms): 303 to 4,990 s each on 16 vCPUs (AMD EPYC, Intel Xeon).", "r²SCAN+rVV10 held relaxation, with the learned potential PET-MAD choosing the steps, 2 runs (233 to 248 atoms): 1,331 to 2,310 s each on 32 vCPUs (Intel Xeon).", "r²SCAN+rVV10 single point, with a search for lower electronic states, 6 runs (233 to 248 atoms): 556 to 2,287 s each on 32 vCPUs (AMD EPYC, Intel Xeon).", "r²SCAN+rVV10 search for a saddle in the DFT code, with the learned potential PET-MAD choosing the steps, 3 runs (248 atoms): 2,014 to 3,387 s each on 16 vCPUs (AMD EPYC, Intel Xeon).", "a run of the DFT code that needed more memory, 5 runs (233 to 248 atoms): 1,285 to 10,874 s each on 16 vCPUs (AMD EPYC, Intel Xeon).", "r²SCAN+rVV10 search for a saddle in the DFT code, with the learned potential PET-MAD choosing the steps (248 atoms): 1,276 s on 32 vCPUs (AMD EPYC).", "rev-vdW-DF2 single point, with a search for lower electronic states, 4 runs (228 to 248 atoms): 1,083 to 5,274 s each on 16 vCPUs (AMD EPYC, Intel Xeon).", "optB88-vdW single point, with a search for lower electronic states, 3 runs (228 to 243 atoms): 651 to 1,478 s each on 16 vCPUs (AMD EPYC, Intel Xeon).", "rev-vdW-DF2 single point of a molecule in the DFT code, with a search for lower electronic states (5 atoms): 14 s on 8 vCPUs (AMD EPYC).", "optB88-vdW single point of a molecule in the DFT code, with a search for lower electronic states (5 atoms): 13 s on 8 vCPUs (AMD EPYC).", "rev-vdW-DF2 single point, with a search for lower electronic states, 8 runs (233 to 248 atoms): 497 to 2,977 s each on 32 vCPUs (AMD EPYC, Intel Xeon).", "optB88-vdW single point, with a search for lower electronic states, 9 runs (233 to 248 atoms): 551 to 2,912 s each on 32 vCPUs (AMD EPYC, Intel Xeon).", "r²SCAN+rVV10 relaxation, with the learned potential PET-MAD choosing the steps (233 atoms): 3,134 s on 32 vCPUs (Intel Xeon)."]}